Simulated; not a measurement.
{"formula": "SrIrPdGaSn", "space_group": "P4/nmm", "property": "Bader charges", "method": {"name": "r²SCAN, with Bader's analysis of the density", "program": "our DFT code", "known_error": "In our tests on over 100 crystals, our DFT code's and VASP's mean charges of an element differed by 0.01 e in the median, and by about 0.3 e at most, in perchlorates, where our DFT code's match a calculation with all the electrons."}, "notes": ["A Bader charge is not an oxidation state: in a salt it's usually smaller, and in an alloy it also counts how the atoms share the space.", "Our own script averages the atoms' charges, and gives any maximum of the density on a bond between two like atoms of a non-metal or metalloid to those atoms.", "Electrons between the atoms, as in an electride, count as an atom's unless the density has a maximum there.", "The values leave out spin–orbit coupling."], "values": {"mean_charges_e": {"Sr": 1.42, "Ir": -1.02, "Pd": -0.99, "Ga": 0.37, "Sn": 0.21}, "mean_basin_volumes_Å3": {"Sr": 18.3, "Ir": 23.8, "Pd": 24.7, "Ga": 14.9, "Sn": 23.1}}, "structure": {"origin_choice": 2, "cell": {"a": 4.441, "c": 10.622}, "sites": [["Sr", "2c", 0.25, 0.25, 0.226], ["Ir", "2a", 0.75, 0.25, 0], ["Pd", "2c", 0.25, 0.25, 0.6472], ["Ga", "2c", 0.25, 0.25, 0.8909], ["Sn", "2b", 0.75, 0.25, 0.5]], "relaxed_in": "r²SCAN", "starting_structure": "a calculated one from the Open Quantum Materials Database"}, "ground_state": {"method": "r²SCAN", "program": "our DFT code", "energy_above_hull_meV_per_atom": 56, "magnetic_order": "none"}, "run_times": {"this_property": ["Our DFT code, r²SCAN single point with Bader charges (10 atoms, 432 k-points): 30 s on 4 vCPUs (Intel Xeon)."]}}